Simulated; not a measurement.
{"molecule": "Hf(OMe)4(AsH3)", "what": "The cross section and rate for the ionisation of (arsine)tetramethoxohafnium by electrons, with its polarisability, in the gas", "formula": "C4H15AsHfO4", "ligands": {"OMe": "methoxo", "AsH3": "arsine"}, "about": "Each species is calculated as one molecule in vacuum, in its lowest form found. Molecules are chosen to fill series, and some have never been made.", "series": ["The ions of M(OMe)4(AsH3), in the gas", "The ions of Hf(AsH3)X4, in the gas", "The ions of Hf(OMe)4L (L neutral), in the gas"], "method": {"structure": "The lowest form found of the neutral, a singlet, from starts that the learned potential OrbMol-v2 proposed. It was relaxed in ωB97X-D3(BJ), in PySCF.", "cross_section": "The binary-encounter-Bethe (BEB) model of Kim and Rudd (Phys. Rev. A 50, 3954), a formula with no fitted constant, on the binding and kinetic energies of Hartree–Fock orbitals from PySCF 2.15.1. Those are in def2-TZVP. The level with the largest share (86%) of the orbital that ωB97X-D3(BJ)'s ion lacks is moved to ωB97M-V's vertical ionisation energy, as is any that lies above that, and the others keep Hartree–Fock's energies, which are often too deep. The rates depend strongly on those levels, so they're rougher than the peak. It's the total over all the ions that a collision gives, but leaves out excitation followed by autoionisation. Orbitals of like energies are listed together. Atoms beyond Ne have that basis uncontracted, and SBKJC core potentials, after Huo and Kim (Chem. Phys. Lett. 319, 576). Ionisation from those cores is left out.", "on_G₀W₀'s_levels": "The same sum, on ωB97X-D3(BJ)'s orbitals in that basis, with their binding energies from PySCF's G₀W₀ (density-fitted, by analytic continuation), and with no level moved. Each estimates a band of the photoelectron spectrum, without spin–orbit coupling, though beyond about 20 eV a real band often breaks up into satellites. Levels that DFT puts deeper than 40 eV only keep DFT's energies, and are marked so. A level's make-up is Löwdin's, in the free atoms' orbitals.", "dipole_and_polarisability": "ωB97M-V without its VV10 term, in PySCF, with all electrons in x2c-TZVPPall and diffuse functions. The polarisability is the electronic part alone, from the dipole in small static fields."}, "checks_against_measurements": ["On 1 measured peak cross section of a transition metal's compound, BEB on Hartree–Fock's levels is off by 0.30 Å² (2.0%), but that is too few to judge. BEB on G₀W₀'s levels is off by 9.7%.", "The rates, and the cross sections away from the peak, aren't checked.", "On 23 measured first photoelectron bands of transition metals' compounds (mostly closed shells), G₀W₀ is off by a mean of 0.25 eV (2.6%) and at most 0.7 eV, which passes the limit of 5% that was set beforehand. Their deeper levels aren't checked.", "On 16 measured polarisabilities (of hydrides, halides, three metallocenes and OsO4), ωB97M-V is off by a mean of 0.31 Å³ (3.6%), which passes the limit of 6% that was set beforehand, as do its trends. It had no case like this one, so this counts as unchecked."], "vertical_ionisation_energy_eV": {"ωB97M-V": 9.31, "PBE0-D3(BJ)": 8.72, "r²SCAN-D4": 8.29, "B2GP-PLYP-D3(BJ)": 9.08}, "Hartree–Fock_orbitals_[binding_eV,kinetic_eV,electrons]": [[10.5, 32.1, 2, "moved to the ionisation energy"], [11.3, 53.9, 6], [11.8, 48.2, 4], [12.3, 42.9, 6], [14.0, 15.9, 4], [16.1, 41.9, 6], [16.3, 35.2, 4], [16.5, 40.0, 8], [16.7, 38.2, 4], [17.0, 46.0, 2], [23.4, 11.4, 2], [24.3, 43.0, 8], [35.1, 70.6, 8], [44.9, 43.3, 6], [81.2, 33.1, 2], [306.5, 436.1, 8], [558.3, 794.4, 8]], "BEB_cross_section_Å²": {"10 eV": 0.107, "12 eV": 0.604, "15 eV": 2.84, "20 eV": 8.06, "30 eV": 16.3, "50 eV": 23.6, "70 eV": 25.5, "100 eV": 25.3, "200 eV": 20.7, "500 eV": 12.4, "1000 eV": 7.57}, "its_peak": {"eV": 80, "Å²": 25.7}, "BEB_rate_coefficient_for_Maxwellian_electrons_m³_per_s": {"kT = 2 eV": {"value": 4.6e-16, "with_the_methods'_highest_and_lowest_ionisation_energies": [4.6e-16, 6.4e-16]}, "kT = 3 eV": {"value": 4.1e-15, "with_the_methods'_highest_and_lowest_ionisation_energies": [4.1e-15, 4.8e-15]}, "kT = 5 eV": {"value": 2.9e-14, "with_the_methods'_highest_and_lowest_ionisation_energies": [2.9e-14, 3.1e-14]}, "kT = 10 eV": {"value": 1.6e-13, "with_the_methods'_highest_and_lowest_ionisation_energies": [1.6e-13, 1.7e-13]}}, "on_G₀W₀'s_levels": {"G₀W₀_levels_[binding_eV,kinetic_eV,electrons,make-up]": [[9.5, 46.0, 2, "54% O 2p, 21% As 4p"], [9.8, 57.5, 6, "76% O 2p"], [10.4, 50.5, 4, "64% O 2p"], [10.9, 46.9, 4, "52% O 2p"], [11.3, 29.0, 2, "38% As 4p, 23% O 2p"], [13.4, 16.6, 4, "52% H 1s, 42% As 4p"], [14.8, 39.5, 2, "42% C 2p, 32% O 2p"], [14.8, 45.1, 2, "41% O 2p, 34% C 2p"], [14.9, 35.4, 8, "46% C 2p, 26% O 2p"], [15.1, 45.8, 2, "43% O 2p, 29% C 2p"], [15.2, 37.6, 8, "39% C 2p, 32% O 2p"], [15.4, 47.5, 2, "50% O 2p, 25% C 2p"], [21.1, 13.6, 2, "54% As 4s, 33% H 1s"], [21.5, 44.4, 8, "34% C 2s, 32% H 1s"], [29.6, 70.8, 8, "63% O 2s"], [40.6, 43.0, 6, "94% Hf 5p", "DFT's"], [72.7, 33.6, 2, "97% Hf 5s", "DFT's"], [280.5, 435.6, 8, "99% C 1s", "DFT's"], [522.0, 793.8, 8, "100% O 1s", "DFT's"]], "BEB_cross_section_Å²": {"10 eV": 0.101, "12 eV": 1.46, "15 eV": 4.3, "20 eV": 11.0, "30 eV": 20.3, "50 eV": 28.0, "70 eV": 29.9, "100 eV": 29.3, "200 eV": 23.6, "500 eV": 14.0, "1000 eV": 8.53}, "its_peak": {"eV": 76, "Å²": 29.9}, "BEB_rate_coefficient_for_Maxwellian_electrons_m³_per_s": {"kT = 2 eV": 7.6e-16, "kT = 3 eV": 6.2e-15, "kT = 5 eV": 4e-14, "kT = 10 eV": 2.1e-13}, "agreement": "Its first level, at 9.54 eV, is 2% above ωB97M-V's vertical ionisation energy. Its peak is 17% above that on Hartree–Fock's levels, and its rate at kT = 3 eV is 52% above theirs."}, "in_ωB97M-V": {"dipole_moment_D": 1.42, "mean_polarisability_Å³": 21.7}, "atoms_in_ωB97X-D3(BJ)_Å": "Hf 0.000 0.000 0.000; C 2.000 -0.258 2.615; O 1.208 0.089 1.527; H 1.950 -1.345 2.821; H 3.059 0.001 2.434; H 1.672 0.271 3.529; C -3.049 -0.987 0.788; O -1.870 -0.348 0.422; H -3.522 -0.483 1.651; H -3.775 -0.989 -0.045; H -2.865 -2.041 1.076; C -0.117 3.156 -0.978; O 0.004 1.793 -0.723; H 0.212 3.392 -2.006; H -1.166 3.488 -0.872; H 0.502 3.746 -0.278; C 1.142 -0.815 -2.852; O 0.696 -1.023 -1.540; H 0.524 -1.387 -3.569; H 1.094 0.252 -3.135; H 2.189 -1.152 -2.965; As 0.171 -2.912 0.683; H -0.159 -3.720 1.922; H -0.551 -3.820 -0.283; H 1.538 -3.514 0.471", "run_times": ["ωB97X-D3(BJ) relaxations of a neutral species, with its vibrations, and its single points in four functionals and with spin–orbit coupling, and its ions at that structure, its Hartree–Fock orbitals and its dipole in small fields, in PySCF (25 atoms): 1,524 s on 16 vCPUs (AMD EPYC).", "ωB97X-D3(BJ) single points of a neutral and its cation, with the neutral's Hartree–Fock orbitals and G0W0 levels, in PySCF (25 atoms): 751 s on 16 vCPUs (AMD EPYC)."]}